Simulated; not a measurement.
{"title": "Diffusion of Ni through ZrN, by N vacancies", "series": ["Guests in ZrN, on the N site", "Ni in conducting nitrides, on a non-metal's site"], "method": "Plane-wave PAW DFT in our DFT code, in a neutral periodic cell of the ideal crystal, of fixed size, at 0 K, with no zero-point energy or spin–orbit coupling. The learned potential PET-OMat-S 1.0 proposed starting structures, and gives none of the values. r²SCAN relaxed them with quicker settings: a 2×2×2 k-mesh, a smearing of 0.2 eV, coarser grids, larger cores for a host's late metals, and plane waves that fade out around 390 eV. r²SCAN's energies are single points at those structures, on a 6×6×6 mesh (interpolated from a coarser one) with that cutoff at 510 eV and a search for lower electronic and magnetic states, and are extrapolated from a smearing of 0.1 eV to none. PBEsol, RPBE and optB86b-vdW gave single points on the coarse mesh, with spin only where r²SCAN has moments and with those structures stretched to each one's own lattice, and take r²SCAN's correction for the mesh. HSE06 did likewise at r²SCAN's lattice, for r²SCAN's lowest form and highest saddle alone, though a hybrid on so coarse a mesh is unreliable in a conductor.", "search": "The potential found 4 forms and tried 46 paths between them. r²SCAN then made 5 relaxations, screened the saddles that could matter by single points, and made 2 climbing-image elastic bands, from bent starts. No saddle's vibrations were calculated. The search allows one vacancy, within 5.9 Å of the guest, and at most one host atom on a wrong site, so it leaves out clusters of vacancies. This is diffusion through the perfect lattice, while in a real film grain boundaries are often much faster.", "definitions": "The migration barrier is the highest saddle of the lowest path found on which the guest can travel without end, over the defect's lowest form. The pair has to travel as a whole, so the vacancy must also get round the guest, or leave it and come back. A binding energy is positive where the two attract. The activation energies are the highest saddle over the lone guest on its site, with and without the cost of making the vacancy, and hold at low temperature while few guests are paired. But where a vacancy costs less than the binding energy, most guests on these sites are paired in equilibrium, so the one with equilibrium vacancies counts from the pair, and equals the migration barrier. Clusters aren't allowed for. A guest that prefers another sort of site has to pay that difference too. A removed host atom goes to a reservoir at either of two limits. Each is where the host meets that pure element (hexagonal close-packed Zr; N₂ gas) or, if that comes first, where the other element's vacancies cost nothing. Each method has its own limits, which are named as in r²SCAN. These are outer bounds, which ignore antisites, the host's other compounds and any that the guest would form. A relaxation volume is by how much the defect would swell a free crystal, and directions are on the conventional cell's three axes.", "known_errors": "Against measurements, the main method's activation energies with equilibrium vacancies, taken at a pure element's chemical potential or midway between the two and not at these records' narrower limits, were 51% off on average (2.25 eV, and at worst 101% too high, for Mo in MoSi₂) for 10 cases in TiC, ZrC, NbC, NiAl, MoSi₂, TiSi₂, CoSi₂ and TiN, and 9 were too high. That misses our mark for the values. The other functionals erred alike. The cell's size and the search's limits explain a part. The rest, which wasn't tested, is probably that real samples are off stoichiometry, and diffuse by clusters of defects or along boundaries. So diffusion in a real film may be many decades faster. The barrier wasn't checked apart from the other terms. In tests, a final mesh 1.6 times as dense moved 9 barriers by 0.01 eV on average (0.4% of their size, and 0.03 eV at most), and 21 vacancies' formation energies by 0.03 eV on average (1.4% of their size, and 0.13 eV at most). Cells of twice the size moved 14 barriers by 0.09 eV on average (3.0% of their size, and 0.39 eV at most), and 12 vacancies' formation energies by 0.07 eV on average (2.3% of their size, and 0.29 eV at most). VASP in our DFT code's place moved 7 barriers by 0.01 eV on average (0.3% of their size, and 0.02 eV at most), and 4 vacancies' formation energies by 0.01 eV on average (0.3% of their size, and 0.02 eV at most). The search can miss a lower path or form. Of 53 routes that a test searched again, twice as hard and with other potentials, 4 ended with a saddle or a resting form over 0.1 eV lower, and 2 with one that much higher, by up to 23% of the barrier. Binding energies are less sure in proportion. The denser mesh moved 7 of them by 0.03 eV on average (9% of their size, and 0.06 eV at most), and the larger cells moved 10 by 0.04 eV (10%, and 0.14 eV at most).", "host": {"name": "ZrN", "structure": "rock salt", "space_group": "Fm-3m (225)", "r²SCAN lattice constants, Å": [4.586, 4.586, 4.586], "r²SCAN bulk modulus, GPa": 262, "supercell": "128 sites, at least 12.97 Å from their images", "formation energy, eV per atom": {"r²SCAN": -1.94, "PBEsol": -1.94, "RPBE": -1.54, "optB86b-vdW": -1.95}, "r²SCAN mean Bader charges, e": {"Zr": 1.98, "N": -1.98}, "r²SCAN chemical potentials, in eV from the pure elements'": {"Zr-rich (where N vacancies cost nothing)": {"Zr": -0.4, "N": -3.48}, "N-rich (where Zr vacancies cost nothing)": {"Zr": -2.62, "N": -1.26}}}, "values": {"migration barrier, eV": {"r²SCAN": 3.09, "PBEsol": 3.05, "RPBE": 2.79, "optB86b-vdW": 3.07, "HSE06": 2.97}, "vacancy's formation energy, eV": {"against pure N": {"r²SCAN": 3.48, "PBEsol": 3.4, "RPBE": 2.63, "optB86b-vdW": 3.5}, "Zr-rich (where N vacancies cost nothing)": {"r²SCAN": 0.0, "PBEsol": 0.0, "RPBE": 0.0, "optB86b-vdW": 0.0}, "N-rich (where Zr vacancies cost nothing)": {"r²SCAN": 2.22, "PBEsol": 2.97, "RPBE": 1.97, "optB86b-vdW": 2.82}}, "activation energy with equilibrium vacancies, eV": {"Zr-rich (where N vacancies cost nothing)": {"r²SCAN": 3.09, "PBEsol": 3.05, "RPBE": 2.79, "optB86b-vdW": 3.07}, "N-rich (where Zr vacancies cost nothing)": {"r²SCAN": 5.25, "PBEsol": 5.96, "RPBE": 4.72, "optB86b-vdW": 5.84}}, "binding energy of the lowest pair, eV": {"r²SCAN": 0.06, "PBEsol": 0.06, "RPBE": 0.04, "optB86b-vdW": 0.05}, "activation energy at a fixed concentration of vacancies, eV": {"r²SCAN": 3.04, "PBEsol": 2.99, "RPBE": 2.75, "optB86b-vdW": 3.02}, "r²SCAN binding energy of a pair 5.62 Å apart, eV": 0.03, "the path's highest hop that moves the guest": {"in which": "the guest moves 3.11 Å", "its top over the lowest pair, eV": {"r²SCAN": 2.72, "PBEsol": 2.55, "RPBE": 2.48, "optB86b-vdW": 2.62}}, "directions": "That barrier is for travel in all three dimensions.", "agreement": "r²SCAN, PBEsol, RPBE and optB86b-vdW put the migration barrier from 2.79 to 3.09 eV, a spread of 10% of r²SCAN's value."}, "rates": {"about": "Each is log₁₀ of a rate in s⁻¹, as ν exp(−E/kT) with that functional's energy. ν is 16 THz, the frequency in a sine-shaped well of the limiting hop's r²SCAN height, length and mass. That leaves out the entropy and the number of equivalent hops, which can add two or more decades, and an error of 0.1 eV is 0.75 decades at 400 °C.", "one pair's passages over the highest saddle": {"100 °C": {"r²SCAN": -28.6, "PBEsol": -28.0, "RPBE": -24.5, "optB86b-vdW": -28.2}, "400 °C": {"r²SCAN": -9.9, "PBEsol": -9.6, "RPBE": -7.7, "optB86b-vdW": -9.8}, "800 °C": {"r²SCAN": -1.3, "PBEsol": -1.1, "RPBE": 0.1, "optB86b-vdW": -1.2}}}, "the lowest form, in r²SCAN": {"form": "The guest is on a site of N, 0.01 Å from its centre. Empty site: N (4.6 Å from the guest).", "guest's nearest atoms' distances, Å": {"Zr": [2.37, 2.39, 2.39, 2.39, 2.39, 2.41]}, "guest's Bader charge, e": -1.81, "guest's Bader volume, Å³": 17.1, "guest's moment, μB": 0.0, "relaxation volume, Å³": 9.9, "atoms around the guest (x y z from it, Å)": "Zr 2.37 0.00 0.00; Zr -0.02 0.00 -2.39; Zr -0.02 -2.39 0.00; Zr -0.02 2.39 0.00; Zr -0.02 0.00 2.39; Zr -2.41 0.00 0.00; N 2.30 0.00 -2.32; N 2.30 -2.32 0.00; N 2.30 2.32 0.00; N 2.30 0.00 2.32; N -0.01 -2.32 -2.31; N -0.01 2.32 -2.32; N -0.01 -2.32 2.32; N -0.01 2.32 2.32; N -2.33 0.00 -2.32; N -2.33 -2.33 0.00; N -2.33 2.33 0.00; N -2.33 0.00 2.33"}, "the highest saddle, in r²SCAN": {"on a hop in which": "an atom of N moves 1.99 Å", "that atom's nearest atoms' distances, Å": {"Ni": [1.95], "Zr": [2.01, 2.07, 2.12]}, "guest's nearest atoms' distances, Å": {"N": [1.95], "Zr": [2.37, 2.41, 2.44, 2.46, 2.46, 2.48]}, "guest's Bader charge, e": -1.41, "guest's Bader volume, Å³": 15.8, "guest's moment, μB": 0.0, "relaxation volume, Å³": 15.9, "atoms around the guest (x y z from it, Å)": "N 1.30 0.51 1.37; Zr -0.03 2.37 -0.14; Zr -0.10 -2.41 -0.13; Zr -2.44 -0.02 -0.11; Zr 2.45 -0.03 -0.27; Zr -0.28 -0.10 2.44; Zr -0.08 -0.03 -2.48; N 2.23 -2.33 -0.12; N -0.11 -2.34 2.22; N -2.40 2.29 -0.12; N 2.31 2.37 -0.21; N -0.07 2.30 -2.42; N -2.49 -0.05 2.23; N 2.25 -0.03 -2.49; N -2.41 -2.34 -0.11; N -0.07 -2.34 -2.43; N -2.38 -0.03 -2.42"}, "path": {"about": "Energies here are r²SCAN's with the quicker settings, over form A, which is the lowest with the final ones. These hops can be repeated without end, and each round advances the guest by 1.62 Å along [1 0 1] on average.", "forms": {"A": {"energy, eV": 0.0, "form": "The guest is on a site of N, 0.01 Å from its centre. Empty site: N (4.6 Å from the guest)."}, "B": {"energy, eV": 0.08, "form": "The guest is on a site of N, 0.07 Å from its centre. Empty site: N (3.2 Å from the guest)."}, "C": {"energy, eV": 2.58, "form": "The guest is on a site of N, 0.03 Å from its centre. Empty or shared sites: N (3.2 Å from the guest), N (3.2 Å from the guest). An atom of N lies off the sites, 1.89 Å from the guest."}}, "hops": [{"from": "B", "to": "C", "in which": "an atom of N moves 1.99 Å", "top, eV": 3.06}, {"from": "C", "to": "B", "in which": "an atom of N moves 1.99 Å", "top, eV": 3.06}, {"from": "B", "to": "B", "in which": "the guest moves 3.11 Å", "top, eV": 2.74}]}, "run_times": ["r²SCAN relaxation of the perfect supercell, in our DFT code (128 atoms): 57 s on 16 vCPUs (AMD EPYC).", "r²SCAN single points at the full cutoff, on the fine mesh with a search for lower electronic states, and on the coarse mesh, in our DFT code, 7 runs (127 to 128 atoms): 657 to 2,631 s each on 16 vCPUs (AMD EPYC, Intel Xeon).", "single points in PBEsol, RPBE, optB86b-vdW, in our DFT code, 4 runs (127 to 128 atoms): 121 to 1,175 s each on 8 vCPUs (AMD EPYC).", "relaxations of a reference crystal or molecule in each functional, in our DFT code, 8 runs (1 to 2 atoms): 6 to 18 s each on 8 vCPUs (AMD EPYC).", "a search for forms and paths with the learned potential PET-OMat-S 1.0, which only proposes structures (127 atoms): 613 s on 8 vCPUs (AMD EPYC).", "a stretch of the search for the lowest path, which is many r²SCAN relaxations and elastic bands, in our DFT code (127 atoms): 1,315 s on 16 vCPUs (AMD EPYC).", "single points in HSE06, in our DFT code (127 atoms): 55 s on one H200.", "a search for single sites' forms with the learned potential PET-OMat-S 1.0, which only proposes structures, 2 runs (127 to 128 atoms): 54 to 353 s each on 4 vCPUs (AMD EPYC).", "r²SCAN relaxations of one site, in our DFT code, 2 runs (127 to 128 atoms): 57 to 251 s each on 8 vCPUs (AMD EPYC)."]}